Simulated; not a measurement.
{"formula": "Ba2PrSbO6", "space_group": "Fm-3m", "property": "Seebeck coefficient against doping and temperature", "of": {"carriers": "electrons"}, "method": {"name": "Boltzmann equation at a constant relaxation time, on r²SCAN's bands with spin–orbit coupling", "program": "VASP 6.6.1 and BoltzTraP2 26.3.1", "known_error": "In our only tests with gaps over 1 eV in r²SCAN, on three oxides and TiCoSb, whose gaps reach 2.2 eV, it fell short of all 14 measured coefficients, typically by a third."}, "notes": ["The bands are VASP's, with its own PAW files, since our DFT code can't give spin–orbit coupling with the PAW files that we made to hold 4f in the core. So their gap without the coupling can differ from the ground state's.", "BoltzTraP2 interpolated the bands from 65 k-points that symmetry leaves distinct, and misses further points near the edges by about 1 meV.", "Each mass is that of one parabolic band with as many electrons and the same conductivity or Seebeck coefficient.", "While one sign of carrier conducts, the coefficient depends on how the relaxation time changes with energy, and not on its length. The second set of values has scattering in proportion to the density of states, which in doped crystals missed measurements by more, nearly always falling short, and sometimes had the wrong sign.", "Doping only moves the Fermi level in the static crystal's bands, which is crude at 10²¹ per cm³. Phonon drag and polarons are left out, and whether the crystal can be so doped or so heated isn't calculated.", "The remaining notes are on the crystal's structure and ground state.", "A real form can lie above another if it is made at high pressure or temperature. DFT can also misrank two forms, as r²SCAN puts rutile above anatase, and hcp Co above bcc.", "Pr is calculated as trivalent, with its 4f electrons held in the core, so their moment and levels are left out. Its PAW file is pslibrary's, regenerated with an added f projector that was set by agreement with VASP.", "Pr's filled 4f level can really lie above the anions' bands, and narrow the gap greatly.", "The gap in r²SCAN is usually too narrow, unless a real 4f level lies inside it.", "The ground state's values with spin–orbit coupling are our DFT code's without it, plus the changes that VASP finds in r²SCAN, since our DFT code can't add it with our PAW files that hold 4f electrons in the core."], "caution": "Some of these results are doubtful; see the notes after them.", "structure": {"cell": {"a": 8.639}, "sites": [["Ba", "8c", 0.25, 0.25, 0.25], ["Pr", "4a", 0, 0, 0], ["Sb", "4b", 0.5, 0.5, 0.5], ["O", "24e", 0.2699, 0, 0]], "relaxed_in": "r²SCAN", "starting_structure": "a calculated one from the Materials Project"}, "values": {"net_doping_per_cm3": [1e+18, 1e+19, 1e+20, 1e+21], "seebeck_coefficient_microvolt_per_K": {"300 K": [-374, -188, -97, -48], "600 K": [-519, -329, -190, -91], "900 K": [-631, -436, -263, -128]}, "seebeck_coefficient_with_scattering_by_density_of_states_microvolt_per_K": {"300 K": [-320, -139, 5, -21], "600 K": [-411, -218, -53, -31], "900 K": [-484, -288, -112, -38]}, "conductivity_over_relaxation_time_1e18_per_ohm_m_s": {"300 K": [0.071, 0.7, 6.3, 48], "600 K": [0.064, 0.64, 5.8, 47], "900 K": [0.056, 0.56, 5.3, 44]}, "fermi_level_above_the_conduction_band_bottom_eV": {"300 K": [-0.05, 0.03, 0.17, 0.37], "600 K": [-0.16, -0.03, 0.12, 0.35], "900 K": [-0.31, -0.13, 0.06, 0.33]}, "conductivity_mass_in_electron_masses": {"300 K": [0.4, 0.4, 0.45, 0.58], "600 K": [0.44, 0.44, 0.48, 0.6], "900 K": [0.5, 0.5, 0.53, 0.64]}, "seebeck_mass_in_electron_masses": {"300 K": [0.39, 0.4, 0.75, 1.6], "600 K": [0.61, 0.64, 0.95, 1.6], "900 K": [0.97, 0.99, 1.2, 1.6]}, "highest_power_factor_over_relaxation_time_1e10_W_per_m_K2_s": {"300 K": 12, "600 K": 40, "900 K": 73}, "doping_at_that_power_factor_per_cm3": {"300 K": 4e+20, "600 K": 8e+20, "900 K": 1e+21}, "seebeck_coefficient_at_that_power_factor_microvolt_per_K": {"300 K": -73, "600 K": -103, "900 K": -128}, "with_a_coefficient_of_at_least_100_microvolt_per_K": {"highest_power_factor_over_relaxation_time_1e10_W_per_m_K2_s": {"300 K": 3.6}, "doping_at_that_power_factor_per_cm3": {"300 K": 5e+19}, "seebeck_coefficient_at_that_power_factor_microvolt_per_K": {"300 K": -100}}, "gap_of_these_bands_eV": 4.78}, "ground_state": {"method": "r²SCAN", "program": "our DFT code", "energy_above_hull_meV_per_atom": 8, "magnetic_order_without_4f_moments": "none"}, "notes_on_the_results": {"notes": ["The bands have a gap of 4.78 eV, against a gap of 4.79 eV without spin–orbit coupling. The 4f electrons of Pr are held in the core. That leaves out their moments, which would scatter the carriers, and their levels, which may lie in the gap and trap them.", "Within 0.3 eV of their bottom, the conduction bands have minima at Γ (one valley), at Γ (one valley, shared by 2 bands, 0.18 eV higher) and at X (3 valleys, 0.19 eV higher). Valleys with a barrier of under 15 meV between them count as one.", "The highest power factor is sought among the dopings of 10¹⁷ to 10²¹ per cm³ that give the coefficient the carriers' own sign, and leave the Fermi level within 0.5 eV of the gap. At 900 K it is still rising at one of those limits. At 300 K its coefficient is under 100 μV/K in size, so the carriers' own conduction of heat would leave a poor thermoelectric.", "The remaining notes are on the crystal's structure and ground state.", "The crystal lies 8 meV per atom above another structure of this formula, one from the Materials Project in space group R-3."]}, "run_times": {"this_property": ["VASP, r²SCAN single point, 2 runs (10 atoms): 38 s (3×3×3 k-mesh, light settings) and 98 s (5×5×5 k-mesh) on 4 vCPUs (AMD EPYC).", "VASP, r²SCAN single point with band energies (10 atoms, 4×4×4 k-mesh, bands at 34 k-points): 2.5 min on 4 vCPUs (AMD EPYC).", "VASP, r²SCAN+SOC single point with band energies, 3 runs (10 atoms, 4×4×4 k-mesh): from 4.2 min (bands at 10 k-points) to 11 min (bands at 63 k-points) on 16 vCPUs, summing to 21 min.", "BoltzTraP2, band interpolation and Boltzmann transport (10 atoms, 30 bands, 65 irreducible k-points): 10 s on 4 vCPUs (AMD EPYC).", "BoltzTraP2, band interpolation and search for valleys (10 atoms, 30 bands, 65 irreducible k-points): 3 s on 4 vCPUs (AMD EPYC).", "Together these used 5.9 vCPU-hours."]}}